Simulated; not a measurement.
{"formula": "C3H4ON2S", "space_group": "P-1", "property": "orbital make-up of the electronic states", "method": {"name": "r²SCAN+rVV10, with Löwdin's projections of the states", "program": "our DFT code", "known_error": "In our tests on 61 crystals, our DFT code and VASP agreed within 0.05 eV on a centre and 1 point on a share nine times in ten, but another choice of orbitals often changes a share by 10 to 60% of itself, and typically moves a centre by 0.1 eV, or by 0.3 for an early metal's d and 0.7 for a metal's p."}, "notes": ["Our DFT code projects the states on free atoms' orbitals, made orthogonal by Löwdin's method, and our own script averages over energy, so counts and shares are approximate.", "A shell's centre is the mean energy of the middle 80% of its filled states, over all its element's atoms, and its marks are the means around their 10% and 90% points. Its count includes its share of the bonds, so a formally empty shell has one too.", "Energies are from the valence-band top, and states are counted down to −12 eV. A shell may have gaps between its marks, so its centre is a mean and needn't be a level. Weight in a distant band can pull a mark far out, and the centre too.", "The shares of the highest filled and the lowest empty state are means over any states that are degenerate with them. Those within 0.3 eV can differ, since a flatter band nearby can outweigh that state.", "The rest of the states lies in shells that aren't named, such as most elements' outer s, or in no orbital, as between the atoms.", "The remaining notes are on the crystal's structure and ground state.", "In a crystal of molecules, the gap in r²SCAN+rVV10 was typically 35 to 45% narrower than by G₀W₀ in our tests."], "caution": "Some of these results are doubtful; see the notes after them.", "values": {"filled_shells": {"C 2p": {"electrons_per_atom": 2.2, "centre_eV": -6.44, "lower_mark_eV": -10.0, "upper_mark_eV": -3.7}, "H 1s": {"electrons_per_atom": 0.6, "centre_eV": -7.26, "lower_mark_eV": -11.4, "upper_mark_eV": -3.5}, "O 2p": {"electrons_per_atom": 4.6, "centre_eV": -4.17, "lower_mark_eV": -7.7, "upper_mark_eV": -1.6}, "N 2p": {"electrons_per_atom": 3.7, "centre_eV": -6.44, "lower_mark_eV": -11.2, "upper_mark_eV": -1.4}, "S 3p": {"electrons_per_atom": 4.4, "centre_eV": -1.49, "lower_mark_eV": -5.1, "upper_mark_eV": -0.2}}, "shares_within_0.3_eV_of_the_valence_band_top_percent": {"S 3p": 78, "N 2p": 13, "C 2p": 3, "O 2p": 3, "H 1s": 2, "the rest": 2}, "shares_within_0.3_eV_of_the_conduction_band_bottom_percent": {"C 2p": 50, "S 3p": 12, "O 2p": 12, "H 1s": 10, "N 2p": 10, "the rest": 6}, "shares_of_the_highest_filled_state_percent": {"S 3p": 82, "N 2p": 9, "O 2p": 4, "C 2p": 2, "H 1s": 1, "the rest": 1}, "shares_of_the_lowest_empty_state_percent": {"C 2p": 48, "O 2p": 13, "S 3p": 12, "H 1s": 10, "N 2p": 10, "the rest": 7}}, "structure": {"cell": {"a": 3.851, "b": 6.462, "c": 9.109, "alpha": 103.03, "beta": 98.09, "gamma": 93.44}, "sites": [["C", "2i", 0.1046, 0.0287, 0.2926], ["C", "2i", 0.0817, 0.3319, 0.7913], ["C", "2i", 0.276, 0.2071, 0.8933], ["H", "2i", -0.0645, 0.4503, 0.8566], ["H", "2i", 0.2447, 0.8779, 0.8806], ["H", "2i", 0.303, 0.8128, 0.4133], ["H", "2i", 0.2621, 0.4167, 0.7372], ["O", "2i", 0.4936, 0.7264, -0.0039], ["N", "2i", 0.1489, 0.8352, 0.3178], ["N", "2i", 0.1428, -0.0008, 0.8376], ["S", "2i", 0.3042, 0.2637, 0.3921]], "relaxed_in": "r²SCAN+rVV10", "starting_structure": "a measured one from the Crystallography Open Database"}, "ground_state": {"method": "r²SCAN+rVV10", "program": "our DFT code", "energy_above_hull_meV_per_atom": 120, "magnetic_order": "none"}, "notes_on_the_results": {"notes": ["What a shell has below the lowest energy that is counted, as in the 2s bands of N, O and F, is left out, so its count can be short. That limit may run through a band here, so the marks and centres of H 1s and N 2p may depend on it.", "The remaining notes are on the crystal's structure and ground state.", "Its volume ends 6% smaller than in the measured structure from which it began. The calculation leaves out thermal and zero-point expansion."]}, "run_times": {"this_property": ["Our DFT code, r²SCAN+rVV10 single point with density of states (22 atoms, 84 k-points, 945-point k-mesh for the density of states): 37 s on 16 vCPUs (AMD EPYC)."]}}